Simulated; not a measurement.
{"material": "amorphous SiO₂/largely crystalline HfO₂ with an oxide layer of 50% Al and 50% Mg", "family": "dipole layers between amorphous silica and largely crystalline hafnia", "design": {"dopant": "Al", "codopant": "Mg", "share": 50}, "added_cations_1e14_per_cm2": {"Al": 3.63, "Mg": 3.63}, "method": "Learned potentials made this structure. NEP89 quenched the two films, and PET-MAD relaxed them, and then, with every mass set to 25 u, melted the middle of the stack at 5000 K, held it at 3200 K for 4.5 ps, cooled it to 1400 K in 9 ps and then to 100 K, and relaxed it. r²SCAN at 500 eV (PAW, Γ point, dipole correction) then relaxed it for up to 12 steps, towards 0.12 eV/Å. Atoms tagged 0 stayed where the potentials put them, and those tagged 2 moved as one body. The undoped stacks' and crystalline oxides' values were calculated beforehand in the DFT code, with the same PAW files. A threshold shift is the vacuum step of a blank, which is the same stack with a layer of HfO₂, less this stack's.", "check_against_measurements": "This method missed its check: for six elements, differences between mean shifts were 0.32 V off, where 0.25 was allowed and predicting no change gives 0.44. That supports a large change's direction, and not its size. The other quantities are unchecked. Measured with Al alone, in other stacks: +40 mV for each 10¹⁴/cm² (Suarez-Segovia et al., IEEE Electron Device Letters), and +0.12 V for 0.56 nm of its oxide (Zheng et al., IEEE Transactions on Electron Devices, 2022).", "limits": "There is no silicon channel, gate metal or fixed charge, and the layer was put at the interface by hand. The potentials have no explicit long-range electrostatics. PET-MAD's energies favour large dipoles more than r²SCAN's do, so it probably exaggerates differences between layers. The slab's free faces can set its gap. The melt's height is fixed by an assumed volume for each oxide, which the added thickness mostly repeats.", "note": "This is one small glass. Its step scatters from glass to glass by 0.6 to 1.2 V, depending on the layer, so only the mean of many is a prediction. A state's shares are as the DFT code divides it among the atoms, and another division would give other shares.", "zero_of_the_shifts": "The blank only adds HfO₂ to HfO₂, which should shift nothing, yet its vacuum step lies 0.26 ± 0.05 V from that of the stack with no layer, for an unknown cause. So the zero of these shifts is unsure by about that much, and those from the blank were mostly more negative than the measured ones.", "threshold_shift_of_all_cells_V": {"mean": -0.264, "standard_error": 0.083, "cells": 128, "mean_from_the_stack_with_no_layer": 0.0}, "r2SCAN": {"vacuum_step_hafnia_less_silica_eV": -2.025, "slab_gap_eV": 3.835, "highest_filled_state_shares": {"Si": 0.04, "O": 0.95, "Hf": 0.0, "Al": 0.0, "Mg": 0.01}, "lowest_empty_state_shares": {"Si": 0.0, "O": 0.41, "Hf": 0.58, "Al": 0.01, "Mg": 0.0}, "threshold_shift_V": 0.552, "largest_force_left_eV_per_angstrom": 0.086, "dopants": {"Al": {"effective_coordination_number": 4.11, "oxygen_bond_angstrom": 1.805, "share_of_its_oxygens_on_Si": 0.24, "share_of_its_oxygens_on_Hf": 0.82}, "Mg": {"effective_coordination_number": 4.03, "oxygen_bond_angstrom": 2.027, "share_of_its_oxygens_on_Si": 0.56, "share_of_its_oxygens_on_Hf": 0.88}}, "Si_O_Si_bridges": 40, "oxygens_on_one_Si": 16, "O_O_bonds": 0}, "structure_from_the_learned_potentials": {"cell_angstrom": [10.5, 10.5, 28.0], "elements": "Si Si O O O O O Si O O Si O O O Si O O O Si O O Si Si O O O O Si O O O O Si O Si O Si O Si O O O O O Si O Si Si Si O O Si Si O O O O O O Si O O O O O Si O Si Si O Si O O O O Hf O Hf Hf Hf O O O O O O Hf Hf Hf O O O Hf Hf Hf O O O O O Hf O O O O Hf Hf O O Hf O Hf O O O Hf Hf O O O Hf Hf O O Hf O Hf Hf O Hf O Hf O O O O O O O O O O O O O O O O O Al Al O Mg O Al O Al Mg O Mg O Mg", "tags": "000111010100000011001001000110110001111011011111100000000101101100010110222122122112112112122112112122221111222212121212121111222122111111112222111111111111111111", "positions_angstrom": [[7.484, 8.54, 6.147], [7.099, 0.85, 6.136], [1.597, 6.34, 5.805], [1.634, 9.461, 15.143], [1.955, 6.596, 13.261], [5.771, 10.417, 11.767], [4.735, 9.194, 8.814], [2.024, 10.205, 10.952], [6.748, 2.186, 5.269], [2.556, 8.849, 10.195], [2.865, 2.581, 6.272], [6.34, 3.605, 7.38], [8.898, 7.745, 6.194], [1.711, 3.65, 5.835], [1.023, 4.974, 6.446], [5.766, 0.5, 7.036], [9.917, 5.888, 12.863], [3.136, 3.853, 16.881], [5.43, 6.338, 5.911], [4.28, 2.982, 5.632], [6.571, 2.422, 11.15], [6.027, 9.98, 8.286], [9.657, 0.68, 7.966], [10.095, 2.638, 11.462], [5.428, 6.012, 7.526], [2.886, 7.628, 7.762], [1.308, 4.886, 8.049], [0.929, 5.645, 12.312], [1.099, 6.034, 10.694], [9.919, 5.189, 6.255], [6.628, 0.429, 9.412], [4.395, 5.397, 14.321], [6.574, 5.019, 8.163], [10.076, 2.051, 8.76], [5.82, 3.424, 5.839], [1.614, 3.189, 9.981], [6.83, 0.833, 10.949], [1.38, 4.156, 12.901], [5.602, 5.701, 13.245], [6.456, 7.503, 5.481], [2.816, 0.969, 10.301], [9.858, 4.529, 9.613], [7.07, 8.876, 7.695], [1.912, 3.016, 19.199], [5.645, 3.704, 10.764], [6.411, 4.698, 9.723], [6.106, 0.848, 15.958], [1.057, 9.945, 13.688], [9.384, 9.845, 10.612], [3.097, 2.569, 7.872], [2.08, 8.963, 5.676], [1.762, 10.338, 6.506], [2.645, 7.499, 6.157], [8.332, 1.097, 7.156], [2.472, 10.2, 7.95], [7.482, 9.965, 5.336], [10.321, 6.966, 8.205], [2.346, 9.813, 12.558], [4.007, 6.961, 5.468], [0.422, 5.697, 9.189], [0.141, 8.613, 13.481], [2.395, 1.121, 5.751], [9.354, 10.003, 8.998], [4.263, 3.152, 10.122], [0.201, 0.15, 6.836], [9.241, 6.435, 7.084], [7.943, 5.784, 7.776], [10.483, 3.048, 9.977], [3.154, 8.936, 8.684], [9.0, 8.394, 11.053], [2.95, 2.441, 9.509], [5.884, 4.93, 5.183], [5.687, 4.313, 20.8], [5.69, 7.814, 20.794], [8.215, 0.82, 20.995], [5.957, 9.291, 13.337], [8.212, 7.818, 20.991], [4.431, 0.813, 22.378], [6.102, 7.776, 18.487], [9.681, 4.316, 22.39], [2.961, 7.81, 20.985], [0.602, 7.931, 17.218], [9.596, 5.589, 18.755], [0.44, 0.826, 20.796], [1.614, 5.956, 19.083], [6.579, 10.011, 16.826], [4.432, 4.311, 22.383], [0.608, 1.482, 18.688], [7.994, 8.483, 15.878], [5.721, 2.565, 22.758], [7.136, 5.511, 13.802], [0.436, 4.314, 20.807], [9.681, 7.817, 22.378], [2.606, 4.589, 14.851], [7.728, 4.306, 18.291], [3.281, 2.559, 22.812], [6.126, 7.444, 16.406], [5.74, 4.031, 17.966], [0.472, 9.568, 22.741], [7.012, 6.074, 19.168], [1.849, 9.564, 21.273], [0.439, 7.812, 20.796], [2.965, 0.816, 20.987], [3.282, 9.561, 22.799], [8.324, 8.005, 17.874], [7.722, 0.644, 18.296], [4.036, 4.405, 18.639], [7.614, 8.468, 13.866], [8.531, 6.072, 22.811], [9.684, 0.817, 22.381], [5.692, 0.824, 20.798], [1.845, 2.564, 21.286], [9.206, 10.047, 15.71], [5.72, 9.564, 22.745], [2.499, 2.662, 14.714], [7.097, 6.066, 21.283], [8.897, 5.01, 14.681], [8.212, 4.317, 21.003], [0.399, 0.921, 13.63], [3.282, 6.066, 22.809], [2.621, 7.689, 18.239], [7.1, 9.568, 21.282], [9.322, 7.045, 15.291], [4.241, 6.35, 18.693], [0.856, 7.351, 15.141], [6.895, 9.554, 19.246], [4.43, 7.811, 22.373], [1.844, 6.061, 21.285], [8.534, 9.567, 22.81], [9.956, 7.486, 18.826], [0.471, 6.068, 22.757], [7.097, 2.567, 21.288], [9.653, 0.169, 18.252], [4.62, 1.341, 16.284], [7.435, 2.43, 19.162], [8.36, 0.436, 11.336], [0.783, 5.331, 15.375], [8.213, 4.616, 16.45], [6.512, 0.506, 14.417], [5.351, 4.606, 12.058], [8.533, 2.566, 22.817], [5.72, 6.065, 22.75], [0.473, 2.563, 22.76], [2.961, 4.312, 21.0], [7.386, 1.762, 16.5], [2.842, 7.114, 16.155], [9.988, 3.076, 18.371], [9.428, 3.082, 14.21], [4.292, 8.668, 17.698], [3.015, 2.068, 16.275], [0.25, 2.655, 13.072], [4.386, 8.856, 14.506], [0.475, 9.998, 16.651], [0.43, 10.346, 10.955], [4.446, 7.975, 16.02], [5.289, 7.254, 12.681], [0.495, 4.437, 19.0], [8.692, 1.304, 14.878], [1.732, 9.286, 19.126], [9.068, 7.685, 12.775], [1.665, 1.138, 17.061], [3.386, 7.888, 12.989]]}, "structure_after_r2SCAN": {"cell_angstrom": [10.5, 10.5, 28.0], "elements": "Si Si O O O O O Si O O Si O O O Si O O O Si O O Si Si O O O O Si O O O O Si O Si O Si O Si O O O O O Si O Si Si Si O O Si Si O O O O O O Si O O O O O Si O Si Si O Si O O O O Hf O Hf Hf Hf O O O O O O Hf Hf Hf O O O Hf Hf Hf O O O O O Hf O O O O Hf Hf O O Hf O Hf O O O Hf Hf O O O Hf Hf O O Hf O Hf Hf O Hf O Hf O O O O O O O O O O O O O O O O O Al Al O Mg O Al O Al Mg O Mg O Mg", "tags": "000111010100000011001001000110110001111011011111100000000101101100010110222122122112112112122112112122221111222212121212121111222122111111112222111111111111111111", "positions_angstrom": [[7.484, 8.54, 6.147], [7.099, 0.85, 6.136], [1.597, 6.34, 5.805], [1.624, 9.641, 15.057], [1.946, 6.73, 13.166], [5.672, 10.494, 11.609], [4.735, 9.194, 8.814], [2.003, 10.264, 10.893], [6.748, 2.186, 5.269], [2.564, 8.874, 10.204], [2.865, 2.581, 6.272], [6.34, 3.605, 7.38], [8.898, 7.745, 6.194], [1.711, 3.65, 5.835], [1.023, 4.974, 6.446], [5.766, 0.5, 7.036], [9.912, 6.029, 12.766], [3.141, 4.098, 16.66], [5.43, 6.338, 5.911], [4.28, 2.982, 5.632], [6.577, 2.469, 11.134], [6.027, 9.98, 8.286], [9.657, 0.68, 7.966], [10.088, 2.669, 11.445], [5.428, 6.012, 7.526], [2.886, 7.628, 7.762], [1.308, 4.886, 8.049], [0.916, 5.793, 12.215], [1.115, 6.142, 10.613], [9.919, 5.189, 6.255], [6.659, 0.477, 9.352], [4.393, 5.643, 14.219], [6.574, 5.019, 8.163], [10.076, 2.051, 8.76], [5.82, 3.424, 5.839], [1.613, 3.224, 9.976], [6.812, 0.887, 10.885], [1.373, 4.316, 12.776], [5.603, 5.844, 13.128], [6.456, 7.503, 5.481], [2.809, 1.005, 10.248], [9.865, 4.554, 9.615], [7.07, 8.876, 7.695], [1.929, 3.358, 18.991], [5.639, 3.744, 10.754], [6.418, 4.726, 9.723], [6.062, 1.04, 15.718], [1.062, 10.098, 13.596], [9.361, 9.865, 10.578], [3.097, 2.569, 7.872], [2.08, 8.963, 5.676], [1.762, 10.338, 6.506], [2.645, 7.499, 6.157], [8.332, 1.097, 7.156], [2.472, 10.2, 7.95], [7.482, 9.965, 5.336], [10.321, 6.966, 8.205], [2.348, 9.94, 12.492], [4.007, 6.961, 5.468], [0.42, 5.715, 9.163], [0.14, 8.767, 13.383], [2.395, 1.121, 5.751], [9.332, 10.0, 8.973], [4.26, 3.19, 10.118], [0.201, 0.15, 6.836], [9.241, 6.435, 7.084], [7.943, 5.784, 7.776], [10.484, 3.066, 9.963], [3.154, 8.936, 8.684], [8.983, 8.406, 10.978], [2.949, 2.485, 9.497], [5.884, 4.93, 5.183], [5.692, 4.674, 20.59], [5.694, 8.174, 20.584], [8.219, 1.181, 20.785], [5.907, 9.378, 13.16], [8.216, 8.179, 20.782], [4.435, 1.174, 22.168], [6.082, 8.139, 18.288], [9.685, 4.677, 22.18], [2.965, 8.171, 20.775], [0.562, 8.223, 17.094], [9.576, 5.911, 18.58], [0.445, 1.187, 20.586], [1.607, 6.283, 18.896], [6.544, 10.239, 16.636], [4.437, 4.672, 22.173], [0.624, 1.801, 18.479], [7.971, 8.704, 15.694], [5.725, 2.926, 22.548], [7.139, 5.678, 13.676], [0.441, 4.674, 20.597], [9.685, 8.177, 22.169], [2.578, 4.815, 14.682], [7.691, 4.642, 18.144], [3.286, 2.92, 22.602], [6.097, 7.684, 16.234], [5.707, 4.37, 17.793], [0.477, 9.929, 22.531], [6.996, 6.434, 18.979], [1.854, 9.925, 21.064], [0.443, 8.173, 20.586], [2.969, 1.177, 20.777], [3.286, 9.922, 22.589], [8.282, 8.314, 17.699], [7.701, 0.978, 18.039], [3.996, 4.739, 18.43], [7.578, 8.621, 13.712], [8.536, 6.432, 22.601], [9.689, 1.178, 22.171], [5.696, 1.184, 20.588], [1.85, 2.924, 21.076], [9.166, 10.269, 15.526], [5.725, 9.925, 22.535], [2.447, 2.883, 14.516], [7.101, 6.427, 21.073], [8.904, 5.175, 14.551], [8.217, 4.678, 20.794], [0.415, 1.069, 13.552], [3.287, 6.427, 22.599], [2.592, 8.039, 18.077], [7.104, 9.929, 21.072], [9.296, 7.238, 15.157], [4.218, 6.679, 18.526], [0.825, 7.554, 15.045], [6.905, 9.915, 19.046], [4.434, 8.172, 22.163], [1.849, 6.422, 21.076], [8.538, 9.928, 22.6], [9.89, 7.804, 18.664], [0.476, 6.429, 22.547], [7.101, 2.928, 21.078], [9.635, 0.536, 18.032], [4.587, 1.558, 16.03], [7.426, 2.754, 18.945], [8.32, 0.441, 11.319], [0.76, 5.53, 15.27], [8.189, 4.854, 16.314], [6.477, 0.628, 14.2], [5.328, 4.66, 12.037], [8.538, 2.927, 22.607], [5.725, 6.426, 22.54], [0.477, 2.924, 22.55], [2.966, 4.673, 20.791], [7.33, 1.99, 16.229], [2.799, 7.321, 16.048], [10.007, 3.4, 18.195], [9.464, 3.259, 14.124], [4.263, 8.961, 17.478], [3.006, 2.313, 16.066], [0.312, 2.799, 13.02], [4.337, 8.962, 14.308], [0.425, 10.291, 16.474], [0.409, 10.378, 10.903], [4.403, 8.143, 15.847], [5.298, 7.361, 12.478], [0.491, 4.77, 18.79], [8.637, 1.478, 14.635], [1.748, 9.689, 18.931], [9.049, 7.796, 12.716], [1.654, 1.426, 16.853], [3.369, 7.989, 12.762]]}, "run_times": ["melt and quench of 2 cells with the learned potential PET-MAD, 64 runs (162 atoms): 2,383 to 5,736 s each on 4 vCPUs (AMD EPYC, Intel Xeon).", "r²SCAN relaxation, 128 runs (162 atoms): 90 to 1,083 s each on 16 vCPUs (AMD EPYC, Intel Xeon).", "HSE06 single point, 4 runs (162 atoms): 473 to 665 s each on 16 vCPUs (AMD EPYC, Intel Xeon)."]}